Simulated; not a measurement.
{"step": "CH3C(CH2)(CH3)N* → CH3C(CH2)CH3* + N*", "face": "Mo₃Si(110)", "about": "Part of a network of reactions for the thermal atomic layer deposition of Mo3Si on itself. The slab was cut from the crystal at rev-vdW-DF2's lattice (a = 4.891 Å), and is 6.7 Å thick, with its lowest 44% of atoms held and Si outermost. In rev-vdW-DF2 it had the lowest surface energy of 15 endings of 5 low-index faces that aren't polar, each in its smallest cell, at chemical potentials midway between those of the film's equilibria with its two neighbouring solids. In rev-vdW-DF2's tests of this slab with Cl, CO and an adatom, a finer k-mesh than the energies' moved an energy of adsorption by up to 0.008 eV (0.5%), a wider cell (where the site was the same) by 0.005 eV (0.3%), and more held layers by 0.05 eV (3.1%), where the percentages are of those energies' mean size.", "method": "Plane-wave PAW DFT in our DFT code. rev-vdW-DF2 made the structures and vibrations, from starts that learned potentials proposed, and r²SCAN+rVV10, optB88-vdW and RPBE are single points on those structures. optB88-vdW is close kin to rev-vdW-DF2, so their agreement shows little, and RPBE has no dispersion, so it binds large fragments too weakly. A star marks what is adsorbed. Each fragment is alone in its cell on a clean face, where a film that grows is crowded and rough. Energies are electronic, with no zero-point energy unless they say so. The slab is Mo48Si24, with its lowest 32 atoms held, in a cell of 1.35 nm² by 25 Å, with a dipole correction. Its k-mesh is 2×2 shifted for structures and 3×3 shifted for energies, which are extrapolated from a Gaussian smearing of 0.2 eV. Each energy had a search for lower electronic states. rev-vdW-DF2's also tested for a magnet, and the other methods have spin only where it found one. Wavenumbers are with the slab held still, so by the reduced mass the stretch of a bond to one of its atoms is too low, by up to about half where that atom is much the lighter. Reactants and products are each at their lowest found, and apart, from runs that aren't among those timed here. Atoms count as bonded within 1.22 times the sum of their covalent radii plus 0.1 Å, and hollows of different stacking aren't told apart.", "search": "The learned potential PET-MAD began 18 scans and 40 guesses with the bonds half made, and refined the lowest, which it also tried at 24 other places. Another learned potential climbed from 32 copies of the lowest tops. DFT tried 2 of the lowest paths, and a lower one may exist. Moves between sites and conformers are taken to be faster than the step. One calculator jumped between all these structures, which is the likely cause of any warning on its trajectory's energy.", "known_errors": ["Against 15 barriers of small molecules on Ru, Rh, Ir and NiAl, derived from measurements (three are those of functionals that match molecular beams, one of them RPBE), the mean absolute error was 0.41 eV (46% of the mean size) in rev-vdW-DF2, 0.50 (55%) in r²SCAN+rVV10, 0.35 (39%) in optB88-vdW and 0.16 (18%) in RPBE. On average rev-vdW-DF2 put the 7 from the gas 0.56 eV (77%) too low, the 5 splittings on the surface 0.29 eV (31%) too low and the 3 recombinations 0.28 eV (22%) too high. In rev-vdW-DF2, 29 differences between them of over 0.2 eV (0.87 on average) were 58% off, and 86% had the right sign. So rev-vdW-DF2 missed our pass mark (0.2 eV and 25%, with differences under 50% off and 85% right in sign). RPBE met it. Trends between faces are barely tested. No measured case had a halogen, a precursor or a large ligand, or was on Mo or a silicide.", "A random 162 steps were searched again on PET-MAD alone, about three times as hard and from another seed. In rev-vdW-DF2 its top was over 0.1 eV lower (about 14% of a typical barrier) in 24, and that much higher in 11. Only 10 of the lower ones were converged saddles that lead to the products, and those were at most 0.5 eV lower.", "As a test of the program alone, VASP made r²SCAN+rVV10 single points on the same structures for 1099 steps of smaller fragments without spin. Its barriers differed from our DFT code's by a mean 0.004 eV (0.6% of their mean size), and by at most 0.03."], "outcome": "The top is a saddle that was converged on DFT's forces, with a negative curvature along its mode. DFT relaxations from its two sides gave the structures before and after it. Those could stop at 0.05 eV/Å, so either may be a shelf and no true minimum.", "top_above_the_reactants_eV": {"rev-vdW-DF2": 1.09, "r²SCAN+rVV10": 1.17, "optB88-vdW": 1.02, "RPBE": 0.87, "range": "0.30 eV, 29% of their mean size (0.15 eV without RPBE)"}, "reaction_energy_eV": {"rev-vdW-DF2": 1.01, "r²SCAN+rVV10": 1.1, "optB88-vdW": 0.9, "RPBE": 0.75, "range": "0.35 eV, 37% of their mean size (0.20 eV without RPBE)", "signs": "agree"}, "rates": {"about": "By transition-state theory, at kT/h over the highest in free energy of the top and the two sides, with no tunnelling, diffusion or count of equivalent paths. Where two fragments meet, a constant is per site, and is to be multiplied by both coverages. The adsorbate's atoms vibrate harmonically on a rigid slab, with imaginary modes and those under 50 cm⁻¹ raised to that, which understates the entropy of what is loosely bound.", "°C": [200, 300, 400], "forward": {"rev-vdW-DF2_zero_point_change_to_the_top_eV": -0.08, "rev-vdW-DF2_prefactor_over_the_top_at_300_°C_per_s": "5.5e+13", "log10_rate_constant_per_s": {"rev-vdW-DF2": [2.9, 4.9, 6.3], "r²SCAN+rVV10": [2.0, 4.2, 5.7], "optB88-vdW": [3.6, 5.5, 6.8], "RPBE": [5.3, 6.9, 8.0], "range": [3.3, 2.7, 2.3], "range_without_RPBE": [1.6, 1.3, 1.1]}}, "backward": {"rev-vdW-DF2_zero_point_change_to_the_top_eV": -0.01, "rev-vdW-DF2_prefactor_over_the_top_at_300_°C_per_s": "7.2e+11", "log10_rate_constant_per_s": {"rev-vdW-DF2": [11.1, 11.2, 11.3], "r²SCAN+rVV10": [11.2, 11.3, 11.4], "optB88-vdW": [10.7, 10.9, 11.0], "RPBE": [10.7, 10.9, 11.0], "range": [0.5, 0.4, 0.4], "range_without_RPBE": [0.5, 0.4, 0.4]}}}, "in_rev-vdW-DF2": {"apart": {"CH3C(CH2)(CH3)N*": "C to 1 Si; N to 2 Mo and 1 Si", "CH3C(CH2)CH3*": "no bond to the slab", "N*": "N to 2 Mo and 1 Si"}, "along_the_path": {"before": {"eV_against_the_top_on_the_structures_mesh": -1.07, "parting_C4–N13_Å": 1.5, "bonded": "C to 1 Si; N to 2 Mo and 1 Si"}, "top": {"eV_against_the_top_on_the_structures_mesh": 0.0, "parting_C4–N13_Å": 2.6, "bonded": "C to 1 Si; N to 2 Mo and 1 Si"}, "after": {"eV_against_the_top_on_the_structures_mesh": -0.03, "parting_C4–N13_Å": 3.27, "bonded": "N to 2 Mo and 1 Si"}}, "at_the_top": {"bonds_to_the_slab_Å": {"C1–Si(s)": [2.14], "N13–Si(s)": [1.79], "N13–Mo(s)": [2.01, 2.17]}, "own_bonds_Å": {"C1–C4": 1.41, "C4–C5": 1.49, "C4–C9": 1.49}, "bader_charge_e": -1.57, "bader_charges_e": {"C1": -0.36, "C4": 0.04, "C5": 0.03, "C9": 0.03, "N13": -1.53}, "work_function_eV": {"clean": 4.7, "with_it": 4.03}, "d_band_centre_of_the_bonded_atoms_when_clean_eV": -0.28, "largest_move_of_a_slab_atom_Å": 0.16, "wavenumbers_cm-1": "32i 53 78 124 154 180 196 229 312 393 406 440 475 569 780 801 889 917 962 1007 1019 1042 1287 1321 1341 1350 1404 1410 1419 1438 1474 2896 2900 2962 2972 2978 3024 3030 3058", "structure_Å": "C1 0.00 0.00 2.18; H2 0.88 -0.62 2.37; H3 -0.94 -0.56 2.17; C4 -0.03 1.25 2.82; C5 -1.33 1.90 3.15; H6 -1.61 1.61 4.19; H7 -1.27 2.99 3.12; H8 -2.14 1.56 2.49; C9 1.23 1.82 3.39; H10 2.10 1.55 2.78; H11 1.39 1.38 4.40; H12 1.18 2.91 3.50; N13 0.22 2.89 0.81; Si(s) 0.18 0.18 0.06; Mo(s) -1.33 2.29 -0.59; Mo(s) 1.64 2.48 -0.54; Si(s) 0.06 4.52 0.09"}}, "run_times": ["a search for a fragment's poses with the learned potential PET-MAD (85 atoms): 591 s on 16 vCPUs (AMD EPYC).", "a search for a step's saddles with the learned potential PET-MAD (85 atoms): 1,197 s on 16 vCPUs (Intel Xeon).", "rev-vdW-DF2 search for a saddle and its ends in our DFT code, with the learned potential PET-MAD choosing the steps (85 atoms): 649 s on 16 vCPUs (AMD EPYC).", "rev-vdW-DF2 relaxation of a slab in our DFT code (72 atoms): 31 s on 16 vCPUs (AMD EPYC).", "rev-vdW-DF2 single point on a slab in our DFT code, with a search for lower electronic states, 3 runs (72 to 85 atoms): 15 to 1,115 s each on 16 vCPUs (AMD EPYC, Intel Xeon).", "r²SCAN+rVV10 single point on a slab in our DFT code, with a search for lower electronic states, 2 runs (72 to 85 atoms): 108 to 154 s each on 16 vCPUs (AMD EPYC).", "optB88-vdW single point on a slab in our DFT code, with a search for lower electronic states, 2 runs (72 to 85 atoms): 43 to 54 s each on 16 vCPUs (AMD EPYC).", "RPBE single point on a slab in our DFT code, with a search for lower electronic states, 2 runs (72 to 85 atoms): 35 to 98 s each on 16 vCPUs (AMD EPYC, Intel Xeon).", "searches for saddles and their ends with a learned potential, and not DFT (85 atoms): 6 s on one shared H100.", "rev-vdW-DF2 force constants of an adsorbate by finite differences in our DFT code, 3 runs (85 atoms): 971 to 1,734 s each on 16 vCPUs (Intel Xeon)."]}